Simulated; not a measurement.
{"material": "amorphous SiO₂/largely crystalline HfO₂ with an oxide layer of 50% W and 50% Zr, at 10.9×10¹⁴ cations/cm²", "family": "thinner and thicker dipole layers between amorphous silica and largely crystalline hafnia", "design": {"dopant": "Zr", "codopant": "W", "share": 50, "cations": 12}, "added_cations_1e14_per_cm2": {"W": 5.44, "Zr": 5.44}, "method": "Learned potentials made this structure. NEP89 quenched the two films, and PET-MAD relaxed them, and then, with every mass set to 25 u, melted the middle of the stack at 5000 K, held it at 3200 K for 4.5 ps, cooled it to 1400 K in 9 ps and then to 100 K, and relaxed it. r²SCAN at 500 eV (PAW, Γ point, dipole correction) then relaxed it for up to 12 steps, towards 0.12 eV/Å. Atoms tagged 0 stayed where the potentials put them, and those tagged 2 moved as one body. The undoped stacks' and crystalline oxides' values were calculated beforehand in the DFT code, with the same PAW files. A threshold shift is the vacuum step of a blank, which is the same stack with a layer of HfO₂, less this stack's. The blank's layer has as many cations as this one. What HSE06 adds to the blank is taken from a blank with eight. No cell was tested for whether bonds still join the silica to the hafnia.", "check_against_measurements": "At this dose the method failed its check. With La, Al and Y, mean shifts from the blank were 0.37 V off, where predicting no shift gives 0.29, though the three came out in the measured order. From the stack with no layer, which wasn't the check's zero, they were 0.20 V off. The measured values were interpolated or scaled from other doses, and the other elements and quantities are unchecked at this one. No measured shift was compared for W. No measured shift was compared for Zr.", "limits": "There is no silicon channel, gate metal or fixed charge, and the layer was put at the interface by hand. The potentials have no explicit long-range electrostatics. PET-MAD's energies favour large dipoles more than r²SCAN's do, so it probably exaggerates differences between layers. The slab's free faces can set its gap. The melt's height is fixed by an assumed volume for each oxide, which the added thickness mostly repeats.", "note": "This is one small glass. Its step scatters from glass to glass by 0.6 to 1.2 V, depending on the layer, so only the mean of many is a prediction. A state's shares are as the DFT code divides it among the atoms, and another division would give other shares.", "zero_of_the_shifts": "The blank only adds HfO₂ to HfO₂, which should shift nothing, yet its vacuum step lies 0.41 ± 0.05 V from that of the stack with no layer, for an unknown cause. So the zero of these shifts is unsure by about that much, and those from the blank were mostly more negative than the measured ones. This layer's mean shift is negative from the blank and positive from the stack with no layer, so the calculation doesn't show which way it moves a threshold.", "threshold_shift_of_all_cells_V": {"mean": -0.16, "standard_error": 0.068, "cells": 128, "mean_from_the_stack_with_no_layer": 0.25}, "r2SCAN": {"vacuum_step_hafnia_less_silica_eV": -2.469, "slab_gap_eV": 3.429, "highest_filled_state_shares": {"Si": 0.02, "O": 0.96, "Hf": 0.0, "Zr": 0.01, "W": 0.01}, "lowest_empty_state_shares": {"Si": 0.0, "O": 0.38, "Hf": 0.02, "Zr": 0.08, "W": 0.51}, "threshold_shift_V": 0.533, "largest_force_left_eV_per_angstrom": 0.111, "dopants": {"W": {"effective_coordination_number": 4.34, "oxygen_bond_angstrom": 1.828, "share_of_its_oxygens_on_Si": 0.07, "share_of_its_oxygens_on_Hf": 0.26}, "Zr": {"effective_coordination_number": 5.59, "oxygen_bond_angstrom": 2.108, "share_of_its_oxygens_on_Si": 0.21, "share_of_its_oxygens_on_Hf": 0.21}}, "Si_O_Si_bridges": 44, "oxygens_on_one_Si": 8, "O_O_bonds": 0}, "structure_from_the_learned_potentials": {"cell_angstrom": [10.5, 10.5, 32.0], "elements": "Si O Si Si Si O O Si O O Si O O O O O Si O Si O O O O Si O Si Si O O O O Si O O O Si Si Si O O O Si Si Si Si O Si O O O O O O Si O O Si O O O O O O O O O Si O O Si O O Hf Hf O O O O Hf O Hf O O O O O O O Hf O O O O Hf Hf O O O Hf Hf O O Hf Hf O O O Hf O O O O O O O Hf Hf O Hf O O O O O O O O Hf O Hf O Hf Hf O O Hf O Hf O Hf O Hf Hf O Zr O Zr O O O O O O Zr W O O O O O O Zr O O W O O O W O O O Zr O O W W O Zr O W O O O O O", "tags": "000101000001100001110101011000110100001110110110101011000011010011101011212221211122111211212222122122212211221122212211112211121211211221221111111111111111111111111111111111111111111111", "positions_angstrom": [[4.517, 4.554, 6.353], [3.075, 4.313, 7.047], [4.161, 9.939, 6.37], [6.994, 8.104, 11.972], [8.043, 7.101, 6.436], [4.32, 0.577, 10.379], [4.951, 3.144, 5.697], [3.866, 0.668, 8.851], [1.1, 3.578, 8.713], [8.564, 9.489, 8.802], [5.426, 1.963, 6.714], [10.1, 0.198, 10.936], [2.126, 0.911, 11.716], [9.339, 2.092, 8.442], [1.422, 2.11, 6.606], [8.844, 5.83, 5.84], [1.598, 0.598, 7.187], [2.698, 9.664, 14.323], [3.545, 0.132, 11.718], [7.887, 9.252, 11.287], [9.036, 8.365, 6.498], [4.704, 5.506, 12.226], [6.899, 2.22, 7.279], [8.351, 7.537, 14.308], [2.257, 0.732, 8.665], [5.65, 6.357, 11.242], [9.222, 9.387, 10.376], [7.51, 6.721, 7.934], [4.508, 1.939, 8.068], [8.569, 0.456, 6.545], [1.214, 7.811, 12.853], [0.018, 7.124, 12.028], [5.689, 4.797, 7.46], [4.679, 6.492, 17.474], [2.621, 10.382, 6.151], [6.006, 6.187, 8.232], [9.541, 4.578, 6.555], [8.461, 1.982, 7.06], [7.033, 8.203, 13.583], [5.534, 5.879, 9.727], [10.123, 8.031, 10.699], [9.264, 9.726, 7.334], [4.186, 5.84, 13.758], [2.635, 8.453, 13.173], [1.624, 3.633, 7.16], [3.101, 9.082, 11.758], [0.555, 1.027, 12.006], [5.227, 0.574, 5.899], [7.26, 6.493, 11.609], [0.638, 4.596, 6.296], [3.032, 4.874, 14.334], [5.017, 7.252, 7.512], [0.428, 2.64, 12.144], [4.17, 10.419, 14.535], [9.304, 4.631, 8.189], [4.519, 5.859, 5.362], [5.155, 7.275, 5.885], [0.322, 10.137, 7.379], [9.349, 7.236, 13.108], [7.757, 8.917, 19.223], [6.736, 7.377, 5.501], [3.612, 7.341, 13.722], [4.384, 8.617, 5.464], [4.37, 9.854, 8.01], [0.311, 5.531, 11.764], [9.439, 3.716, 10.54], [10.106, 4.05, 11.978], [8.979, 3.137, 6.038], [5.467, 8.007, 11.397], [10.008, 3.449, 9.074], [6.782, 1.028, 15.683], [9.197, 4.112, 13.301], [3.628, 2.904, 25.118], [1.845, 6.437, 22.503], [8.871, 1.493, 24.632], [3.63, 1.532, 26.592], [1.881, 4.022, 24.815], [5.39, 10.016, 20.888], [0.129, 2.908, 25.113], [7.032, 2.61, 22.97], [5.341, 1.127, 22.505], [2.31, 2.697, 17.707], [5.376, 1.494, 24.631], [3.626, 6.792, 26.563], [4.133, 1.283, 15.45], [0.075, 7.832, 23.002], [7.099, 0.094, 22.704], [1.883, 9.279, 24.804], [5.435, 6.466, 22.493], [1.822, 4.96, 21.099], [7.128, 4.353, 26.636], [0.206, 2.637, 22.903], [3.625, 4.35, 26.638], [0.131, 8.162, 25.084], [5.376, 5.5, 26.201], [8.877, 4.019, 24.821], [3.563, 0.103, 22.594], [3.634, 9.588, 26.622], [8.881, 0.238, 26.209], [0.121, 9.074, 21.324], [5.376, 4.02, 24.826], [0.13, 4.352, 26.63], [7.131, 8.159, 25.088], [3.55, 3.903, 21.256], [0.128, 6.792, 26.555], [5.374, 6.747, 24.61], [3.594, 2.626, 22.908], [8.844, 6.424, 22.527], [5.386, 9.277, 24.806], [1.88, 6.752, 24.605], [4.631, 3.924, 16.319], [3.607, 0.421, 19.304], [7.126, 1.534, 26.593], [0.132, 9.59, 26.622], [0.13, 1.533, 26.583], [8.867, 1.212, 22.568], [3.632, 8.16, 25.085], [7.126, 6.792, 26.564], [7.129, 3.823, 21.354], [0.029, 5.319, 22.697], [7.14, 5.261, 22.816], [8.831, 2.622, 21.139], [8.872, 6.748, 24.606], [7.135, 9.589, 26.627], [5.385, 4.927, 21.051], [3.748, 4.766, 19.297], [1.764, 7.851, 21.098], [1.88, 5.5, 26.194], [10.157, 1.472, 19.014], [7.126, 2.906, 25.119], [1.706, 10.365, 20.851], [7.193, 9.062, 21.228], [8.878, 5.5, 26.196], [6.246, 7.212, 20.612], [7.099, 7.865, 22.945], [5.383, 0.238, 26.21], [1.884, 1.496, 24.63], [0.028, 3.9, 21.205], [8.881, 9.277, 24.804], [1.884, 0.238, 26.208], [8.957, 7.713, 20.999], [1.832, 1.241, 22.475], [3.408, 9.184, 21.044], [3.641, 5.376, 22.719], [8.976, 4.222, 15.253], [3.833, 7.929, 22.727], [6.371, 5.667, 16.429], [0.247, 0.416, 13.536], [9.586, 2.114, 15.552], [5.244, 9.425, 15.19], [5.357, 2.328, 20.846], [1.049, 0.405, 16.747], [1.888, 2.451, 20.751], [8.123, 6.91, 18.932], [8.998, 0.059, 18.932], [8.702, 8.703, 15.342], [0.315, 4.503, 16.042], [5.757, 10.007, 17.884], [7.307, 0.938, 19.508], [0.134, 0.083, 22.795], [10.241, 6.843, 18.707], [6.983, 9.456, 16.174], [1.946, 5.609, 17.41], [8.728, 5.099, 20.812], [4.86, 6.161, 19.2], [6.611, 5.438, 18.743], [8.914, 10.3, 21.052], [8.579, 10.466, 17.234], [5.472, 0.82, 19.01], [7.168, 3.725, 16.048], [1.722, 2.443, 14.981], [5.423, 2.165, 17.936], [2.616, 4.095, 16.142], [0.22, 4.08, 19.112], [8.07, 6.091, 15.016], [5.678, 2.462, 15.535], [0.543, 1.184, 15.226], [8.843, 5.303, 17.36], [1.741, 1.312, 18.817], [7.136, 7.498, 17.172], [0.186, 5.317, 17.852], [4.499, 0.412, 12.998], [5.452, 5.938, 14.75], [10.366, 9.39, 19.211], [5.752, 2.888, 13.896], [3.937, 7.618, 19.782]]}, "structure_after_r2SCAN": {"cell_angstrom": [10.5, 10.5, 32.0], "elements": "Si O Si Si Si O O Si O O Si O O O O O Si O Si O O O O Si O Si Si O O O O Si O O O Si Si Si O O O Si Si Si Si O Si O O O O O O Si O O Si O O O O O O O O O Si O O Si O O Hf Hf O O O O Hf O Hf O O O O O O O Hf O O O O Hf Hf O O O Hf Hf O O Hf Hf O O O Hf O O O O O O O Hf Hf O Hf O O O O O O O O Hf O Hf O Hf Hf O O Hf O Hf O Hf O Hf Hf O Zr O Zr O O O O O O Zr W O O O O O O Zr O O W O O O W O O O Zr O O W W O Zr O W O O O O O", "tags": "000101000001100001110101011000110100001110110110101011000011010011101011212221211122111211212222122122212211221122212211112211121211211221221111111111111111111111111111111111111111111111", "positions_angstrom": [[4.517, 4.554, 6.353], [3.075, 4.313, 7.047], [4.161, 9.939, 6.37], [6.86, 8.183, 11.923], [8.043, 7.101, 6.436], [4.266, 0.6, 10.397], [4.951, 3.144, 5.697], [3.866, 0.668, 8.851], [1.1, 3.578, 8.713], [8.564, 9.489, 8.802], [5.426, 1.963, 6.714], [10.028, 0.239, 10.957], [2.042, 1.048, 11.717], [9.339, 2.092, 8.442], [1.422, 2.11, 6.606], [8.844, 5.83, 5.84], [1.598, 0.598, 7.187], [2.561, 9.695, 14.332], [3.427, 0.202, 11.708], [7.78, 9.317, 11.253], [9.036, 8.365, 6.498], [4.594, 5.554, 12.185], [6.899, 2.22, 7.279], [8.141, 7.624, 14.314], [2.257, 0.732, 8.665], [5.56, 6.4, 11.213], [9.149, 9.428, 10.387], [7.51, 6.721, 7.934], [4.508, 1.939, 8.068], [8.569, 0.456, 6.545], [1.102, 7.811, 12.902], [-0.122, 7.164, 12.092], [5.689, 4.797, 7.46], [4.406, 6.609, 17.432], [2.621, 10.382, 6.151], [6.006, 6.187, 8.232], [9.541, 4.578, 6.555], [8.461, 1.982, 7.06], [6.874, 8.3, 13.53], [5.508, 5.875, 9.716], [10.011, 8.064, 10.759], [9.264, 9.726, 7.334], [4.039, 5.923, 13.692], [2.5, 8.519, 13.153], [1.624, 3.633, 7.16], [2.901, 9.175, 11.73], [0.466, 1.089, 12.02], [5.227, 0.574, 5.899], [7.159, 6.569, 11.614], [0.638, 4.596, 6.296], [2.835, 5.024, 14.28], [5.017, 7.252, 7.512], [0.271, 2.686, 12.261], [4.02, 10.456, 14.543], [9.304, 4.631, 8.189], [4.519, 5.859, 5.362], [5.155, 7.275, 5.885], [0.322, 10.137, 7.379], [9.226, 7.328, 13.188], [7.606, 9.088, 19.092], [6.736, 7.377, 5.501], [3.558, 7.45, 13.625], [4.384, 8.617, 5.464], [4.37, 9.854, 8.01], [0.151, 5.57, 11.829], [9.41, 3.711, 10.527], [9.954, 4.084, 11.996], [8.979, 3.137, 6.038], [5.344, 8.052, 11.321], [10.008, 3.449, 9.074], [6.556, 1.099, 15.657], [8.94, 4.171, 13.241], [3.362, 3.078, 25.021], [1.584, 6.618, 22.416], [8.606, 1.667, 24.536], [3.364, 1.706, 26.496], [1.615, 4.196, 24.719], [5.134, 10.134, 20.83], [-0.136, 3.081, 25.017], [6.748, 2.796, 22.866], [5.1, 1.284, 22.427], [2.043, 2.85, 17.65], [5.111, 1.667, 24.535], [3.36, 6.965, 26.467], [3.932, 1.337, 15.426], [-0.182, 8.007, 22.914], [6.866, 0.274, 22.595], [1.617, 9.452, 24.707], [5.156, 6.673, 22.384], [1.565, 5.153, 21.025], [6.863, 4.526, 26.54], [-0.054, 2.813, 22.818], [3.359, 4.523, 26.542], [-0.134, 8.336, 24.988], [5.111, 5.674, 26.105], [8.611, 4.193, 24.725], [3.312, 0.27, 22.517], [3.369, 9.762, 26.526], [8.616, 0.411, 26.113], [-0.117, 9.261, 21.246], [5.111, 4.194, 24.73], [-0.135, 4.526, 26.534], [6.866, 8.332, 24.992], [3.257, 4.073, 21.191], [-0.138, 6.966, 26.459], [5.108, 6.921, 24.513], [3.343, 2.793, 22.827], [8.575, 6.614, 22.426], [5.12, 9.45, 24.71], [1.615, 6.925, 24.509], [4.391, 4.018, 16.272], [3.35, 0.572, 19.252], [6.86, 1.708, 26.497], [-0.133, 9.763, 26.526], [-0.135, 1.707, 26.487], [8.618, 1.398, 22.474], [3.367, 8.333, 24.989], [6.86, 6.966, 26.468], [6.866, 4.028, 21.249], [-0.252, 5.494, 22.587], [6.87, 5.452, 22.718], [8.567, 2.828, 21.069], [8.607, 6.922, 24.51], [6.869, 9.763, 26.531], [5.1, 5.096, 21.002], [3.503, 4.814, 19.21], [1.513, 8.04, 21.019], [1.614, 5.674, 26.098], [9.896, 1.707, 18.962], [6.86, 3.08, 25.022], [1.463, 10.551, 20.793], [6.974, 9.254, 21.083], [8.612, 5.674, 26.1], [6.165, 7.322, 20.448], [6.825, 8.066, 22.826], [5.118, 0.412, 26.114], [1.619, 1.669, 24.534], [-0.219, 4.072, 21.107], [8.615, 9.451, 24.708], [1.618, 0.412, 26.112], [8.745, 7.909, 20.913], [1.574, 1.415, 22.396], [3.16, 9.359, 20.982], [3.377, 5.562, 22.652], [8.739, 4.304, 15.187], [3.557, 8.117, 22.698], [6.142, 5.723, 16.408], [0.178, 0.447, 13.544], [9.4, 2.231, 15.46], [5.088, 9.474, 15.236], [5.091, 2.448, 20.735], [0.862, 0.544, 16.717], [1.614, 2.639, 20.692], [7.862, 6.988, 18.933], [8.78, 0.256, 18.854], [8.448, 8.756, 15.401], [0.049, 4.669, 15.991], [5.476, 10.11, 17.921], [7.053, 1.052, 19.483], [-0.122, 0.26, 22.733], [9.983, 7.055, 18.62], [6.778, 9.532, 16.275], [1.698, 5.799, 17.323], [8.447, 5.31, 20.685], [4.618, 6.211, 19.133], [6.324, 5.434, 18.705], [8.698, 10.488, 20.968], [8.403, 10.684, 17.146], [5.211, 0.99, 18.979], [6.947, 3.805, 16.028], [1.546, 2.597, 14.959], [5.245, 2.28, 17.842], [2.398, 4.272, 16.095], [0.002, 4.293, 19.047], [7.845, 6.176, 15.014], [5.465, 2.528, 15.508], [0.38, 1.325, 15.186], [8.577, 5.405, 17.383], [1.463, 1.44, 18.72], [6.852, 7.55, 17.2], [-0.066, 5.526, 17.784], [4.38, 0.413, 13.006], [5.28, 5.987, 14.71], [10.198, 9.645, 19.117], [5.558, 2.934, 13.863], [3.763, 7.6, 19.959]]}, "run_times": ["melt and quench of 2 cells with the learned potential PET-MAD, 64 runs (186 atoms): 4,592 to 6,851 s each on 4 vCPUs (AMD EPYC).", "r²SCAN relaxation, 128 runs (186 atoms): 148 to 1,033 s each on 16 vCPUs (AMD EPYC, Intel Xeon).", "HSE06 single point, 4 runs (186 atoms): 611 to 1,264 s each on 16 vCPUs (AMD EPYC, Intel Xeon)."]}